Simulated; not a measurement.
{"formula": "La4N2Se3", "space_group": "C2/c", "property": "Seebeck coefficient against doping and temperature", "of": {"carriers": "electrons"}, "method": {"name": "Boltzmann equation at a constant relaxation time, on r²SCAN's bands with spin–orbit coupling and without rVV10", "program": "The DFT code and BoltzTraP2 26.3.1", "known_error": "In our only tests with gaps over 1 eV in r²SCAN, on three oxides and TiCoSb, whose gaps reach 2.2 eV, it fell short of all 14 measured coefficients, typically by a third."}, "notes": ["BoltzTraP2 interpolated the bands from 301 k-points that symmetry leaves distinct, and misses further points near the edges by about 1 meV.", "Each mass is that of one parabolic band with as many electrons and the same conductivity or Seebeck coefficient.", "The values without an axis are for grains of all orientations side by side. In so low a symmetry the axes are the conductivity's principal ones, which are found anew at each doping and temperature.", "While one sign of carrier conducts, the coefficient depends on how the relaxation time changes with energy, and not on its length. The second set of values has scattering in proportion to the density of states, which in doped crystals missed measurements by more, nearly always falling short, and sometimes had the wrong sign.", "The highest power factor is sought among the dopings of 10¹⁷ to 10²¹ per cm³ that give the coefficient the carriers' own sign, and leave the Fermi level within 0.5 eV of the gap.", "Doping only moves the Fermi level in the static crystal's bands, which is crude at 10²¹ per cm³. Phonon drag and polarons are left out, and whether the crystal can be so doped or so heated isn't calculated.", "The remaining notes are on the crystal's structure and ground state.", "The gap in r²SCAN+rVV10 is typically 20 to 30% too narrow, by our tests."], "structure": {"cell": {"a": 13.347, "b": 10.342, "c": 6.57, "beta": 89.96}, "sites": [["La", "8f", 0.1255, 0.1816, 0.0295], ["La", "8f", 0.1647, 0.422, 0.5741], ["N", "8f", 0.2058, 0.3745, 0.9164], ["Se", "4e", 0, 0.4031, 0.25], ["Se", "8f", 0.1162, 0.1308, 0.5356]], "relaxed_in": "r²SCAN+rVV10", "starting_structure": "a calculated one from the Materials Project"}, "values": {"net_doping_per_cm3": [1e+18, 1e+19, 1e+20, 1e+21], "seebeck_coefficient_microvolt_per_K": {"300 K": [-573, -375, -182, -30], "600 K": [-640, -441, -244, -60], "900 K": [-675, -476, -278, -89]}, "seebeck_coefficient_with_scattering_by_density_of_states_microvolt_per_K": {"300 K": [-542, -345, -158, -24], "600 K": [-614, -415, -220, -54], "900 K": [-653, -455, -258, -78]}, "seebeck_coefficient_by_axis_microvolt_per_K": {"best conducting": {"300 K": [-571, -373, -180, -46], "600 K": [-649, -451, -255, -81], "900 K": [-691, -493, -296, -108]}, "second": {"300 K": [-574, -376, -182, -7], "600 K": [-627, -428, -230, -24], "900 K": [-652, -453, -254, -49]}, "third": {"300 K": [-580, -382, -191, -31], "600 K": [-648, -450, -252, -64], "900 K": [-684, -486, -288, -100]}}, "conductivity_over_relaxation_time_1e18_per_ohm_m_s": {"300 K": [0.026, 0.26, 2.6, 20], "600 K": [0.024, 0.24, 2.3, 18], "900 K": [0.021, 0.21, 2.1, 17]}, "conductivity_over_relaxation_time_by_axis_1e18_per_ohm_m_s": {"best conducting": {"300 K": [0.037, 0.37, 3.6, 32], "600 K": [0.035, 0.35, 3.4, 31], "900 K": [0.033, 0.33, 3.3, 30]}, "second": {"300 K": [0.035, 0.35, 3.5, 22], "600 K": [0.031, 0.31, 3.0, 18], "900 K": [0.026, 0.26, 2.5, 16]}, "third": {"300 K": [0.0059, 0.059, 0.59, 5.3], "600 K": [0.0058, 0.058, 0.57, 4.8], "900 K": [0.0054, 0.054, 0.53, 4.5]}}, "fermi_level_above_the_conduction_band_bottom_eV": {"300 K": [-0.11, -0.05, 0.02, 0.19], "600 K": [-0.27, -0.15, -0.02, 0.19], "900 K": [-0.45, -0.27, -0.09, 0.18]}, "conductivity_mass_in_electron_masses": {"300 K": [1.1, 1.1, 1.1, 1.4], "600 K": [1.2, 1.2, 1.2, 1.6], "900 K": [1.3, 1.3, 1.3, 1.7]}, "seebeck_mass_in_electron_masses": {"300 K": [1.9, 1.8, 1.8, 1.0], "600 K": [1.6, 1.5, 1.5, 1.0], "900 K": [1.4, 1.4, 1.3, 1.0]}, "highest_power_factor_over_relaxation_time_1e10_W_per_m_K2_s": {"300 K": 8.6, "600 K": 16, "900 K": 21}, "doping_at_that_power_factor_per_cm3": {"300 K": 1e+20, "600 K": 2e+20, "900 K": 3e+20}, "seebeck_coefficient_at_that_power_factor_microvolt_per_K": {"300 K": -160, "600 K": -173, "900 K": -181}, "gap_of_these_bands_eV": 1.9}, "ground_state": {"method": "r²SCAN+rVV10", "program": "dft", "energy_above_hull_meV_per_atom": 0, "magnetic_order": "none"}, "notes_on_the_results": {"notes": ["The bands have a gap of 1.90 eV, against a gap of 1.92 eV without spin–orbit coupling. r²SCAN puts empty f bands too low and filled ones too high, so these results would be unreliable if the narrow f bands of La lay near a band edge, which this calculation doesn't tell.", "Within 0.3 eV of their bottom, the conduction bands have minima at a point near k = (0, 0.42, 0) (2 valleys). Here k is in the reciprocal axes of the conventional cell. Valleys with a barrier of under 15 meV between them count as one."]}, "run_times": {"this_property": ["r²SCAN single point (18 atoms, 24 k-points): 17 s on 4 vCPUs (AMD EPYC).", "r²SCAN single point (18 atoms, 90 k-points): 15 s on 16 vCPUs (AMD EPYC).", "r²SCAN single point with band energies, 3 runs (18 atoms, 24 k-points): from 12 s (bands at 63 k-points) to 19 s (bands at 66 k-points) on 16 vCPUs, summing to 46 s.", "r²SCAN single point with band energies (18 atoms, 24 k-points, bands at 15 k-points): 21 s on 4 vCPUs (AMD EPYC).", "r²SCAN+SOC single point with band energies, 3 runs (18 atoms, 24 k-points): from 46 s (bands at 30 k-points) to 3.0 min (bands at 184 k-points) on 16 vCPUs (AMD EPYC), summing to 5.9 min.", "BoltzTraP2, band interpolation and Boltzmann transport (18 atoms, 18 bands, 301 irreducible k-points): 4 s on 4 vCPUs (AMD EPYC).", "BoltzTraP2, band interpolation and search for valleys (18 atoms, 18 bands, 301 irreducible k-points): 3 s on 4 vCPUs (AMD EPYC).", "Together these used 1.9 vCPU-hours."]}}